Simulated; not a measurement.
{"formula": "C10H10N4O4S2", "space_group": "P2_1/c", "property": "relaxed structure and formation energy", "method": {"name": "r²SCAN+rVV10", "program": "dft", "known_error": "On molecular and organic crystals with hydrogen in our tests, none with a Hubbard U, it put 14 formation energies 0.1 eV per atom below their measured enthalpies, and made volumes 5% too small, on average. Its competing phases and elements may have used any of our builds. Put on one zero, their energies agreed within 0.13 meV per atom in nine of ten, but about one magnetic run in fifty ended in another state."}, "notes": ["The hull is built from a list of measured and predicted phases of these elements, in the same method. Most of those were relaxed by a learned potential and then loosely by DFT, which in a few left the potential's cell as it was.", "The formation energy leaves out zero-point energy, which matters with so much hydrogen, and in our tests those of compounds rich in N–H bonds lay 0.06 to 0.19 eV per atom below their measured enthalpies.", "The cohesive energy is relative to free atoms, and not to free molecules.", "An organic compound can lie far above the hull and still keep, since its bonds change only over high barriers.", "The groups are judged by their atoms' distances, and leave out bonds to metals.", "A label such as C1 counts that element's sites, in the structure's order.", "The formation energy is relative to graphite, H₂ molecules, O₂ molecules, N₂ molecules and orthorhombic S₈.", "Our list of phases has no other structure of this formula, so none was compared.", "In a crystal of molecules, the gap in r²SCAN+rVV10 was typically 35 to 45% narrower than by G₀W₀ in our tests."], "structure": {"cell": {"a": 5.262, "b": 7.823, "c": 14.112, "beta": 98.82}, "sites": [["C", "4e", 0.0193, 0.0149, 0.4513], ["C", "4e", 0.0994, 0.0312, 0.9813], ["C", "4e", 0.1127, 0.6249, 0.1122], ["C", "4e", 0.237, 0.5243, 0.8252], ["C", "4e", 0.3079, 0.135, 0.0369], ["H", "4e", 0.1138, 0.0109, 0.9063], ["H", "4e", 0.2703, 0.707, 0.1012], ["H", "4e", 0.3452, 0.6612, 0.9531], ["H", "4e", 0.4192, 0.5368, 0.7109], ["H", "4e", 0.4745, 0.1866, 0.6923], ["O", "4e", 0.3279, 0.1406, 0.1274], ["O", "4e", 0.4532, 0.215, 0.9887], ["N", "4e", 0.2144, 0.5702, 0.9146], ["N", "4e", 0.4047, 0.5919, 0.7754], ["S", "4e", 0.0099, 0.1284, 0.2812]], "relaxed_in": "r²SCAN+rVV10", "before_relaxation": {"source": "a measured one from the Crystallography Open Database", "space_group": "P2_1/c", "cell": {"a": 5.283, "b": 7.936, "c": 14.37, "beta": 98.16}, "sites": [["C", "4e", 0.018, 0.0132, 0.4512], ["C", "4e", 0.0974, 0.0331, 0.9822], ["C", "4e", 0.115, 0.619, 0.1112], ["C", "4e", 0.2341, 0.5298, 0.8275], ["C", "4e", 0.3048, 0.1346, 0.0386], ["H", "4e", 0.1063, 0.016, 0.9187], ["H", "4e", 0.2537, 0.6834, 0.099], ["H", "4e", 0.3115, 0.6461, 0.9471], ["H", "4e", 0.4145, 0.5593, 0.722], ["H", "4e", 0.496, 0.1676, 0.6995], ["O", "4e", 0.3233, 0.1363, 0.1261], ["O", "4e", 0.4498, 0.2164, 0.9912], ["N", "4e", 0.2143, 0.573, 0.9155], ["N", "4e", 0.3986, 0.5968, 0.7767], ["S", "4e", 0.0069, 0.1189, 0.2832]]}}, "values": {"formation_energy_eV_per_atom": -0.317, "energy_above_hull_meV_per_atom": 183, "cohesive_energy_eV_per_atom": 4.89, "band_gap_eV": 2.54, "gap_is_direct": false, "least_direct_gap_eV": 2.65, "density_g_per_cm3": 1.82, "volume_Å3_per_atom": 9.57, "magnetic_order": "none", "covalent_groups_of_non_metals_per_formula_unit": {"C6H8N4S2": 1, "C4H2O4": 1}, "dimensions_of_bonding": 0, "is_polar": false, "nearest_neighbours_Å": {"H–N": 1.02, "C–H": 1.08, "C–O": 1.26, "C–N": 1.32, "C–C": 1.33, "C–S": 1.73}, "neighbours": {"C1": "2 C at 1.35 and 1.44 Å and 1 N at 1.39 Å", "C2": "1 H at 1.09 Å and 2 C at 1.33 and 1.49 Å (C–C–C 123°)", "C3": "1 H at 1.08 Å, 1 C at 1.35 Å and 1 S at 1.73 Å (C–C–S 111°)", "C4": "2 N at 1.32 and 1.33 Å (124° apart) and 1 S at 1.74 Å", "C5": "2 O at 1.26 and 1.27 Å (124° apart) and 1 C at 1.49 Å", "H1 and H2": "1 C at 1.08 to 1.09 Å", "H3 and H5": "1 N at 1.04 to 1.08 Å, facing 1 O at 1.57 to 1.74 Å (N–H···O 168 to 177°)", "H4": "1 N at 1.02 Å, facing 1 O at 1.84 Å (N–H···O 147°)", "O1 and O2": "1 C at 1.26 to 1.27 Å", "N1": "1 H at 1.08 Å and 2 C at 1.33 and 1.39 Å (C–N–C 114°)", "N2": "2 H at 1.02 and 1.04 Å (125° apart) and 1 C at 1.32 Å", "S": "2 C at 1.73 and 1.74 Å (90° apart)"}, "lowest_mixture_of_other_formulas": [{"formula": "(NH4)2SO4", "space_group": "Pna2_1", "share_of_atoms": 0.464, "formation_energy_eV_per_atom": -0.92, "structure_is_from": "the Materials Project"}, {"formula": "C", "share_of_atoms": 0.329}, {"formula": "(NH4)2S5", "space_group": "P2_1/c", "share_of_atoms": 0.107, "formation_energy_eV_per_atom": -0.3, "structure_is_from": "the Materials Project"}, {"formula": "NH4CH2O2N", "space_group": "Ibam", "share_of_atoms": 0.052, "formation_energy_eV_per_atom": -0.731, "structure_is_from": "the Materials Project"}, {"formula": "N2", "space_group": "P4_2/mnm", "share_of_atoms": 0.048, "formation_energy_eV_per_atom": -0.047, "structure_is_from": "the Materials Project"}], "energy_above_that_mixture_meV_per_atom": 183}, "measured": ["Measured at 298 K: a = 5.283 Å, b = 7.936 Å, c = 14.370 Å and β = 98.16° (Acta Crystallographica E, 2003; COD 2202241). The relaxed volume is 3.7% smaller. In the measured cell, the relaxed fractional coordinates put every atom but H within 0.09 Å of its measured place, and every H within 0.25 Å. A measured place of H is often rough, above all where it was found with X-rays, which hardly see H and put it too near the atom that it is bonded to."], "notes_on_the_results": {"notes": ["DFT reaches this structure both by itself and after a learned potential has taken the relaxation's first steps. No distortion of lower symmetry was looked for, except any that an order of spins or orbitals brings, so the crystal may be unstable against one.", "The strongest bonds, judged by their lengths, form separate C₆H₈N₄S₂ and C₄H₂O₄ groups, and the shortest contact between those is H–O at 1.57 Å. Between atoms other than H it is O–N at 2.65 Å.", "No moments survive from a start with parallel spins.", "The band gap is indirect, from a point near k = (0.01, 0.42, 0.04) to the zone-boundary point k = (0.5, 0.5, 0). The least direct gap lies at a point near k = (0.5, 0.42, 0). Here k is in the reciprocal axes of the conventional cell."]}, "run_times": {"relaxation_and_ground_state": ["The learned potential PET-MAD, first guess at the structure, which DFT may not use (60 atoms): 22 s on 4 vCPUs (AMD EPYC).", "r²SCAN+rVV10 single point, 2 runs (60 atoms, 20 k-points, spin-polarised): 12 to 13 s each on 16 vCPUs (AMD EPYC).", "r²SCAN+rVV10 relaxation, 4 runs (60 atoms): from 14 s (12 k-points, 6 steps) to 34 s (72 k-points, 2 steps) on 16 vCPUs, summing to 91 s.", "r²SCAN+rVV10 single point with band energies, 3 runs (60 atoms, 20 k-points): from 11 s (bands at 30 k-points) to 15 s (bands at 57 k-points) on 16 vCPUs (AMD EPYC), summing to 39 s.", "Together these used 43 vCPU-minutes."]}}